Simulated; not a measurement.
{"formula": "AgAuBr4", "space_group": "C2/c", "property": "orbital make-up of the electronic states", "method": {"name": "r²SCAN+rVV10, with Löwdin's projections of the states", "program": "our DFT code", "known_error": "In our tests on 61 crystals, our DFT code and VASP agreed within 0.05 eV on a centre and 1 point on a share nine times in ten, but another choice of orbitals often changes a share by 10 to 60% of itself, and typically moves a centre by 0.1 eV, or by 0.3 for an early metal's d and 0.7 for a metal's p."}, "notes": ["Our DFT code projects the states on free atoms' orbitals, made orthogonal by Löwdin's method, and our own script averages over energy, so counts and shares are approximate.", "A shell's centre is the mean energy of the middle 80% of its filled states, over all its element's atoms, and its marks are the means around their 10% and 90% points. Its count includes its share of the bonds, so a formally empty shell has one too.", "Energies are from the valence-band top, and states are counted down to −12 eV, or −17 for Br 4p. A shell may have gaps between its marks, so its centre is a mean and needn't be a level. Weight in a distant band can pull a mark far out, and the centre too.", "The shares of the highest filled and the lowest empty state are means over any states that are degenerate with them. Those within 0.3 eV can differ, since a flatter band nearby can outweigh that state.", "The rest of the states lies in shells that aren't named, such as most elements' outer s, or in no orbital, as between the atoms. Most metals' empty p shells aren't projected on, so their neighbours' counts and shares take in part of that weight.", "These states are calculated without spin–orbit coupling, which would split Au 5d and Br 4p.", "The remaining notes are on the crystal's structure and ground state.", "r²SCAN+rVV10 puts Cu's and Ag's filled d levels too high, so such a compound's gap is typically 1 to 2 eV too narrow, and can close."], "values": {"filled_shells": {"Ag 4d": {"electrons_per_atom": 9.9, "centre_eV": -2.21, "lower_mark_eV": -3.4, "upper_mark_eV": -0.6}, "Au 5d": {"electrons_per_atom": 9.2, "centre_eV": -4.36, "lower_mark_eV": -5.9, "upper_mark_eV": -2.1}, "Br 4p": {"electrons_per_atom": 5.3, "centre_eV": -2.5, "lower_mark_eV": -5.1, "upper_mark_eV": -0.7}}, "shares_within_0.3_eV_of_the_valence_band_top_percent": {"Br 4p": 65, "Ag 4d": 31, "Au 5d": 2, "the rest": 1}, "shares_within_0.3_eV_of_the_conduction_band_bottom_percent": {"Br 4p": 67, "Au 5d": 27, "Ag 4d": 2, "the rest": 4}, "shares_of_the_highest_filled_state_percent": {"Br 4p": 70, "Ag 4d": 28, "Au 5d": 1, "the rest": 1}, "shares_of_the_lowest_empty_state_percent": {"Br 4p": 66, "Au 5d": 28, "Ag 4d": 2, "the rest": 4}}, "structure": {"cell": {"a": 15.937, "b": 4.142, "c": 12.123, "beta": 123.81}, "sites": [["Ag", "4e", 0, 0.2249, 0.25], ["Au", "4c", 0.25, 0.25, 0], ["Br", "8f", 0.0824, 0.2007, 0.9644], ["Br", "8f", 0.177, 0.431, 0.2952]], "relaxed_in": "r²SCAN+rVV10", "starting_structure": "a calculated one from the Open Quantum Materials Database"}, "ground_state": {"method": "r²SCAN+rVV10", "program": "our DFT code", "energy_above_hull_meV_per_atom": 0, "magnetic_order": "none"}, "run_times": {"this_property": ["Our DFT code, r²SCAN+rVV10 single point with density of states (12 atoms, 8×8×8 k-mesh, 14×14×14 k-mesh for the density of states): 2.6 min on 16 vCPUs (Intel Xeon)."]}}